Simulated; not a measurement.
{"formula": "MnHCl3", "space_group": "P-1", "property": "band gap", "method": {"name": "HSE06, without phonons or spin–orbit coupling", "program": "dft", "known_error": "We have no test on such salts of divalent manganese, and in our tests on ten ionic halides without moments, to which it gave 4 to 6 eV, HSE06 was 1.1 to 2.6 eV narrower than the measured band gap."}, "notes": ["Whether the gap is direct is judged in the zone of the magnetic cell, which is twice as large as the crystal's primitive cell and folds its bands.", "Excitations within a partly filled d shell can absorb light far below this gap.", "The remaining notes are on the crystal's structure and ground state.", "r²SCAN+U+rVV10 can choose the wrong magnetic order, or give one to a crystal that really has none."], "caution": "The crystal's structure or ground state is in some doubt; see the notes after the results.", "structure": {"cell": {"a": 3.663, "b": 7.065, "c": 8.661, "alpha": 71.65, "beta": 87.46, "gamma": 76.67}, "sites": [["Mn", "2i", 0.182, 0.1903, 0.3327], ["H", "2i", 0.2963, 0.3532, 0.9183], ["Cl", "2i", 0.1368, 0.2139, 1.0197], ["Cl", "2i", 0.1996, 0.0809, 0.6412], ["Cl", "2i", 0.4309, 0.5562, 0.7053]], "relaxed_in": "r²SCAN+U+rVV10 (U = 1.7 eV on Mn)", "starting_structure": "a calculated one from the Alexandria database"}, "values": {"band_gap_eV": 4.72, "gap_type": "direct", "least_direct_gap_eV": 4.72, "sizes_of_the_largest_moments_within_atomic_spheres_μB": {"Mn": 4.46}}, "ground_state": {"method": "r²SCAN+U+rVV10", "program": "dft", "energy_above_hull_meV_per_atom": 26, "band_gap_eV": 3.96, "magnetic_order": "antiferromagnetic"}, "notes_on_the_results": {"notes": ["The remaining notes are on the crystal's structure and ground state.", "The crystal's relaxation moved far from the starting structure."]}, "run_times": {"this_property": ["HSE06 single point with band energies (20 atoms, 16 k-points, bands at 5 k-points, spin-polarised): 33 s on 16 vCPUs (AMD EPYC)."]}}